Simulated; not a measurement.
{"formula": "Y(SH)2I", "space_group": "P2_1/m", "property": "band gap", "method": {"name": "HSE06, without phonons or spin–orbit coupling, but for the values that name the coupling", "program": "dft", "known_error": "In our tests on 150 semiconductors to which it gave 1 to 4 eV, HSE06 missed the measured gap by 0.3 eV on average, and was up to about 1 eV too narrow in ionic ones."}, "notes": ["The change that spin–orbit coupling makes to the gap is from HSE06 made self-consistent with it.", "In our tests on 16 gaps under 4 eV, HSE06 with the coupling was 0.2 eV narrower than measured on average, and it can be 1 eV narrower in an ionic crystal."], "values": {"band_gap_eV": 3.12, "gap_type": "direct", "valence_top_at": "Γ", "conduction_bottom_at": "Γ", "least_direct_gap_eV": 3.12, "band_gap_with_spin_orbit_eV": 2.9, "least_direct_gap_with_spin_orbit_eV": 2.9}, "structure": {"cell": {"a": 7.805, "b": 4.057, "c": 7.985, "beta": 102.16}, "sites": [["Y", "2e", 0.2259, 0.25, 0.3794], ["H", "2e", 0.1267, 0.25, 0.8211], ["H", "2e", 0.6633, 0.25, 0.257], ["S", "2e", 0.0381, 0.25, 0.6567], ["S", "2e", 0.6048, 0.25, 0.4041], ["I", "2e", 0.7181, 0.25, 0.9068]], "relaxed_in": "r²SCAN+rVV10", "starting_structure": "a calculated one, made by putting other elements into a structure from the Materials Project or the Crystallography Open Database and relaxing it with the learned potential PET-OMat"}, "ground_state": {"method": "r²SCAN+rVV10", "program": "dft", "energy_above_hull_meV_per_atom": 0, "band_gap_eV": 2.5, "band_gap_with_spin_orbit_eV": 2.31, "magnetic_order": "none"}, "run_times": {"this_property": ["HSE06 single point with band energies (12 atoms, 48 k-points, bands at 4 k-points): 20 s on 16 vCPUs (AMD EPYC).", "HSE06 single point (12 atoms, 18 k-points): 8 s on 16 vCPUs (AMD EPYC).", "HSE06+SOC single point (12 atoms, 18 k-points): 35 s on 16 vCPUs (AMD EPYC).", "Together these used 17 vCPU-minutes."]}}